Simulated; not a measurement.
{"title": "A matched pair for the selective deposition of Mo: MoCl₅, with SiMe₃(NMe₂) as the inhibitor, on Mo(110) and on Si₃N₄", "precursor": "MoCl₅ [molybdenum pentachloride]", "inhibitor": "SiMe₃(NMe₂) [(dimethylamino)trimethylsilane]", "co-reactant": "H₂ [hydrogen]", "series": ["Selective deposition: each precursor, after SiMe₃(NMe₂) [(dimethylamino)trimethylsilane], on two surfaces. The first is bare Mo(110), and the second is amorphous Si₃N₄ with 4.3 NH₂ and 4.3 NH per nm²", "Selective deposition: MoCl₅ [molybdenum pentachloride], after each inhibitor, on two surfaces. The first is bare Mo(110), and the second is amorphous Si₃N₄ with 4.3 NH₂ and 4.3 NH per nm²", "Selective deposition: MoCl₅ [molybdenum pentachloride], after SiMe₃(NMe₂) [(dimethylamino)trimethylsilane], on two surfaces. The first is bare Mo(110), and the second is each member in turn"], "method": "Plane-wave PAW DFT, on periodic slabs. Learned potentials quenched any glass and proposed the poses and paths, and r²SCAN+rVV10 refined the lowest, so it gives the structures, bond lengths and charges. The other functionals' energies are single points on those structures, with hybrids only where the slab has a gap. A lower pose or path may exist, and only a few sorts of first reaction were searched. On a layer those were up to three sorts at what is left of the surface, and one attack on the inhibitor.", "known_errors": "Such calculations failed our test of whether they predict a measured selectivity. A kinetic rule, which we fixed beforehand, turned their energies into a call of growth on one surface, on the other, or with no selectivity. It was right for 22 of 50 published cases (44%), where always saying “no selectivity” is right for 25. Of the 25 selective cases it got 6 and had 3 backwards, and it called 9 of the other 25 selective. Where all the functionals agreed it was right for 19 of 38. On 24 further cases it got 11, as does that same guess. This tests the slabs, the energies and that rule together, and says nothing of any one energy's accuracy. The simpler comparisons of rates that are given here weren't tested themselves, and neither they nor the methods' agreement should be read as a forecast of whether or where a film grows. Each surface is one small, ideal patch, which is taken to stay as it is. A rate is that of the most reactive site that was found, however scarce, so a face with few such sites can seem as reactive as one with many. Steps, grain boundaries, dirt, later reactions, the precursor's decomposition in the gas and the growth of nuclei are left out, so a ratio of first steps' rates isn't a film's selectivity. This method's transition states missed our check against measurements: r²SCAN+rVV10 put 18 of 19, mostly of small molecules on silicon and metals, lower against the gas than experiments do, and was off by 0.38 eV on average (76% of their mean size, or 3.7 decades in a rate at 250 °C), and rev-vdW-DF2 by 0.30 eV (59%). A second check judged r²SCAN+rVV10's mean errors by pass marks that we fixed beforehand. Its measurements are mostly of small molecules, and its desorptions mostly of weakly bound ones, near 200 K. The 55 free-energy barriers to desorption from metals were 22% off, mostly too high, which passes, but is no better than guessing one value for all (rev-vdW-DF2 was 30% off, mostly too low, and misses). Without Au and Ag r²SCAN+rVV10's error is 32%, which would miss. The 31 on bare oxides and graphite were 18% off, which passes (rev-vdW-DF2 was 29% off, and misses). The 20 prefactors of desorption were 1.5 decades off, mostly too high, which only just passes, but is no better than guessing one value for all. The 16 free-energy barriers to a first reaction on metals were 26% off, mostly too low, which misses (rev-vdW-DF2 was 26% off, mostly too low, and misses). The 14 free-energy barriers to a layer's decomposition on metals were 51% off, mostly too high, which misses, and is no better than guessing one value for all (rev-vdW-DF2 was 50% off, and misses). The worst was four times too high, in a perfect layer that left its fragments no free site, and 3 more layers gave no value. The 10 chances that a precursor reacts at a collision were 4.2 decades off, too high in 8, which misses, and is no better than guessing one value for all (rev-vdW-DF2 was 4.0 decades off, too high in 8, and misses). About half of those references are our estimates from the dose that saturates a face, whereas the calculation is for its best site. The 12 chances that H₂ or CH₄ reacts at a collision with a metal were 1.6 decades off, too high in 12, which passes (rev-vdW-DF2 was 1.0 decades off, too high in 10, and passes). The 43 full layers' densities were 27% off, which misses. On metals the outcome was right for 42 of 43 molecules that react on heating, and 18 of 27 that leave whole, which misses. Another 5 of its slowest cases hadn't ended. No rate was checked for a precursor of Mo, Ru or Hf, on a native oxide, or for any precursor on a layer. The Si₃N₄ slab isn't in its lowest form. The values here count from the slab as it was prepared, unless they say otherwise.", "definitions": "Energies are electronic ones, in eV, with no zero-point term. A binding energy, a top and a reaction energy count from the surface and the molecule apart, and are negative where they lie lower. A reaction's top is its highest saddle, or what stands in for one, and its products may lie higher still. Its barrier is that top above the whole molecule's bound state, as it's given. No barrier was searched between that state and the gas or a path's start, so the desorption barrier is taken as the binding's size. A reaction's values are those of the site where its path was followed, and its product may lie lower at another. A table of the fastest reaction's rates takes each method's own fastest at each temperature. But on a layer each reaction's way in from the gas was followed too, and gives the top where it's the harder step. A layer's loss counts from the intact layer, with any co-reactant apart. It's that of one of the better-held molecules, so a weaker one may go sooner, and the last ones later. A method that has no value for it is given r²SCAN+rVV10's in the fates. Those and the uptakes are a freshly dosed layer's, before any co-reactant. A star marks what is bound to the surface, and ·H a molecule or ligand that has taken up a hydrogen.", "rates": {"about": "Rates are by transition-state theory, from each named method's energies on r²SCAN+rVV10's structures, with a value for each temperature. The spread is the range of the methods' logarithms. rev-vdW-DF2 and optB88-vdW are close kin, so their agreement shows little. Gases are ideal, with their translation, rigid rotation, symmetry number and spin. Calculated vibrations are r²SCAN+rVV10's harmonic ones, of the whole molecule and of the surface's light atoms that it engages. A small imaginary one counts as real, and any under 50 cm⁻¹ is raised to that. Vibrations from the clean face are r²SCAN+rVV10's harmonic ones for the same sort of state without the inhibitor, so they leave out any entropy that crowding takes. Estimated vibrations come from a rule of ours, which turns a gas's rigid motions into soft vibrations and is fitted to calculated ones, so their prefactors are only typical ones. On 919 calculated states, most of them outside that fit, it misses the free energy's thermal part by 12% on average (about 13-fold in a rate at 280 °C), and by far more with bulky ligands, so it's shifted to match a like calculated state where there is one. Every site is taken to cover 0.2 nm², to match the calculated one, to ignore its neighbours and to trap each molecule that strikes it while it's empty. Desorption follows from that by detailed balance. “At once” marks a constant over kT/h, about 10¹³ s⁻¹, where this theory fails and no spread is given. A reaction's rate is how fast an unreacted site is converted for good, if that were its only reaction. A product can fall back until its by-product leaves, or until a further step uses it up, which is assumed to take a second. Only the time that a site spends unreacted is counted, so a rate can exceed that step's. A reaction with no barrier, whose product lies below the bound molecule, is taken straight from the gas, with no wait as that molecule, so its rate is an upper limit. A layer's group that leaves as a molecule counts as lost only once it's in the gas. An H atom that splits off an arriving molecule on a metal is assumed not to return. The rate includes the wait for a molecule, so it can't exceed the collisions, and methods that all reach that limit may still differ on the barrier. Tunnelling, other conformers and a weakly bound molecule's free gliding are left out, so the spread isn't the whole error. These are single steps on an ideal face, and not rates of growth.", "celsius": [250, 400, 550], "pressures_Pa": {"inhibitor": 100, "co-reactant": 100}}, "surfaces": {"Mo(110)": {"is": "bare Mo(110)", "work_function_eV": {"r²SCAN+rVV10": 4.74}}, "Si₃N₄": {"is": "amorphous Si₃N₄ with 4.3 NH₂ and 4.3 NH per nm²", "note": "This is one patch of 1.2 nm² of one glass, whose sites differ from each other and from other patches'. Its top has tetrahedra that share an edge, which may be unusually reactive.", "slab's_band_edges_from_the_vacuum_eV": {"r²SCAN+rVV10": {"highest_filled": -4.53, "lowest_empty": -0.76}, "HSE06-D3(BJ)": {"highest_filled": -5.15, "lowest_empty": -0.75}}}}, "precursor_on_the_clean_surfaces": {"Mo(110)": {"cell": "1.12 nm², 64 atoms before the gas, 3×3 k-points and 510 eV", "doubts": ["Some of these results are doubtful; see the notes after them."], "whole_molecule": {"held_by": "4 bonds between its Mo and the face's Mo and 8 bonds between its Cl and the face's Mo", "shortest_distances_Å": {"its Mo to the face's Mo": 2.58, "its Cl to the face's Mo": 2.41}, "its_most_stretched_bond": "Mo–Cl, by 16%", "bader_charge_of_the_bound_molecule_e": -1.8, "binding_energy_eV": {"r²SCAN+rVV10": -6.78, "rev-vdW-DF2": -6.31, "optB88-vdW": -6.23, "spread": "0.55 eV (8%)"}, "vibrations": "calculated", "desorption": {"log10_prefactor_per_second_at_400_C": 17.4, "log10_rate_constant_per_second": {"r²SCAN+rVV10": [-46.6, -32.3, -23.3], "rev-vdW-DF2": [-42.0, -28.8, -20.4], "optB88-vdW": [-41.3, -28.2, -19.9], "spread": [5.3, 4.1, 3.4]}}}, "fastest_reaction_by_r²SCAN+rVV10_at_400_C": {"equation": "MoCl₅ → MoCl₄* + Cl*", "doubts": ["Some of these results are doubtful; see the notes after them."], "sort": "scission of its Mo–Cl bond", "bader_charge_of_the_gas's_atoms_at_its_end_e": -2.19, "reaction_energy_eV": {"r²SCAN+rVV10": -7.56, "rev-vdW-DF2": -6.98, "optB88-vdW": -6.85, "spread": "0.71 eV (9%)"}, "vibrations": "calculated", "notes_on_the_results": {"doubts": ["No barrier was found on the path to its product, so its rate is an upper limit."]}}, "notes_on_the_results": {"doubts": ["The search for poses also met a reacted state (MoCl₅ → MoCl₃* + Cl* + Cl*) at about -7.7 eV in r²SCAN+rVV10, below the bound molecule and every product on the surface that is given. No path to it is given, so the molecule may be held more firmly than these values and rates suggest."]}}, "Si₃N₄": {"cell": "1.16 nm², 105 atoms before the gas, 1×1 k-points and 510 eV", "doubts": ["Some of these results are doubtful; see the notes after them."], "whole_molecule": {"held_by": "1 bond between its Mo and the face's N and 2 hydrogen bonds between its Cl and the face's H", "shortest_distances_Å": {"its Mo to the face's N": 1.88, "its Cl to the face's H": 2.08}, "its_most_stretched_bond": "Mo–Cl, by 10%", "bader_charge_of_the_bound_molecule_e": -0.68, "binding_energy_eV": {"r²SCAN+rVV10": -2.49, "rev-vdW-DF2": -2.27, "optB88-vdW": -2.47, "HSE06-D3(BJ)": -2.83, "spread": "0.56 eV (22%)"}, "vibrations": "calculated", "desorption": {"log10_prefactor_per_second_at_400_C": 18.3, "log10_rate_constant_per_second": {"r²SCAN+rVV10": [-4.3, 0.8, 3.9], "rev-vdW-DF2": [-2.2, 2.4, 5.2], "optB88-vdW": [-4.1, 0.9, 4.1], "HSE06-D3(BJ)": [-7.5, -1.8, 1.9], "spread": [5.3, 4.2, 3.3]}}}, "fastest_reaction_by_r²SCAN+rVV10_at_400_C": {"equation": "N–H* + MoCl₅ → N–MoCl₄* + HCl", "sort": "exchange of its Cl with the face's N–H", "lengths_at_its_top_Å": {"N–H, parting": 3.25, "Mo–Cl, parting": 3.53, "Mo–N, forming": 1.92}, "vibrations": "calculated", "log10_prefactor_per_second_at_400_C": 12.4, "notes_on_the_results": {"doubts": ["At its path's end the HCl has given its proton to another atom, so its desorption energy includes its forming again."]}}, "other_reactions": [{"equation": "MoCl₅ → MoCl₅*, with new covalent bonds", "r²SCAN+rVV10": {"reaction_energy_eV": -1.59}, "notes_on_the_results": {"doubts": ["At 400 °C its product mostly falls back."]}}], "notes_on_the_results": {"doubts": ["One of the face's protons moved to, or well towards, another atom under the bound molecule. The binding includes that, and no barrier to it was searched for."]}}}, "inhibitor_on_the_clean_surfaces": {"Mo(110)": {"cell": "1.12 nm², 64 atoms before the gas, 3×3 k-points and 510 eV", "whole_molecule": {"held_by": "1 bond between its N and the face's Mo", "shortest_distances_Å": {"its N to the face's Mo": 2.45}, "its_most_stretched_bond": "Si–N, by 5%", "bader_charge_of_the_bound_molecule_e": -0.12, "binding_energy_eV": {"r²SCAN+rVV10": -1.33, "rev-vdW-DF2": -1.1, "optB88-vdW": -1.15, "spread": "0.23 eV (17%)"}, "vibrations": "calculated", "desorption": {"log10_prefactor_per_second_at_400_C": 18.3, "log10_rate_constant_per_second": {"r²SCAN+rVV10": [6.1, 8.9, 10.6], "rev-vdW-DF2": [8.4, 10.6, 12.0], "optB88-vdW": [7.9, 10.3, 11.7], "spread": [2.3, 1.7]}}}, "fastest_reaction_by_r²SCAN+rVV10_at_400_C": {"equation": "SiMe₃(NMe₂) → C₅H₁₄NSi* + H*, by C–H scission", "doubts": ["Some of these results are doubtful; see the notes after them."], "sort": "scission of one of its C–H bonds", "lengths_at_its_top_Å": {"C–H, parting": 1.43}, "bader_charge_of_the_gas's_atoms_at_its_end_e": -1.11, "reaction_energy_eV": {"r²SCAN+rVV10": -2.35, "rev-vdW-DF2": -2.03, "optB88-vdW": -1.97, "spread": "0.38 eV (16%)"}, "vibrations": "calculated", "log10_prefactor_per_second_at_400_C": 12.0, "notes_on_the_results": {"doubts": ["By r²SCAN+rVV10 at 400 °C its H could return within a second, so its rate holds only if that H is carried off.", "Its reaction energy is that of a lower form of the product, to which no way was calculated."]}}, "other_reactions": [{"equation": "SiMe₃(NMe₂) → SiC₄H₁₂N* + CH₃*", "doubts": ["Some of these results are doubtful; see the notes after them."], "r²SCAN+rVV10": {"reaction_energy_eV": -2.36}, "notes_on_the_results": {"doubts": ["At 400 °C its product mostly falls back.", "Its reaction energy is that of a lower form of the product, to which no way was calculated."]}}, {"equation": "SiMe₃(NMe₂) → SiMe₃* + NMe₂*", "doubts": ["Some of these results are doubtful; see the notes after them."], "r²SCAN+rVV10": {"reaction_energy_eV": -2.42}, "notes_on_the_results": {"doubts": ["No path was found.", "On its path the molecule comes near its periodic image, so the values include that contact."]}}]}, "Si₃N₄": {"cell": "1.16 nm², 105 atoms before the gas, 1×1 k-points and 510 eV", "whole_molecule": {"held_by": "1 hydrogen bond between its N and the face's H", "shortest_distances_Å": {"its N to the face's H": 2.12}, "bader_charge_of_the_bound_molecule_e": 0.01, "binding_energy_eV": {"r²SCAN+rVV10": -0.71, "rev-vdW-DF2": -0.63, "optB88-vdW": -0.85, "HSE06-D3(BJ)": -0.76, "ωB97M-V": -0.79, "spread": "0.22 eV (31%)"}, "vibrations": "calculated", "desorption": {"log10_rate_constant_per_second": {"r²SCAN+rVV10": [12.0, "at once", "at once"], "rev-vdW-DF2": [12.8, "at once", "at once"], "optB88-vdW": [10.7, 12.2, 13.1], "HSE06-D3(BJ)": [11.5, 12.9, "at once"], "ωB97M-V": [11.3, 12.7, "at once"], "spread": [2.1, null, null]}}}, "fastest_reaction_by_r²SCAN+rVV10_at_400_C": {"equation": "N–H* + SiMe₃(NMe₂) → N–SiMe₃* + HNMe₂", "sort": "exchange of its NMe₂ with the face's N–H", "lengths_at_its_top_Å": {"N–H, parting": 1.58, "H–N, forming": 1.1, "Si–N, forming": 2.41}, "reaction_energy_with_the_by_product_in_the_gas_eV": {"rev-vdW-DF2": -0.34, "optB88-vdW": -0.43, "HSE06-D3(BJ)": -0.54, "ωB97M-V": -0.44}, "desorption_barrier_of_the_by_product_eV": {"r²SCAN+rVV10": 0.5, "rev-vdW-DF2": 0.45, "optB88-vdW": 0.59, "HSE06-D3(BJ)": 0.53, "ωB97M-V": 0.55, "spread": "0.14 eV (28%)"}, "vibrations": "calculated", "log10_prefactor_per_second_at_400_C": 11.4}}}, "inhibitor_layers": {"Mo(110)": {"form": "a layer of SiC₅H₁₄N from SiMe₃(NMe₂), held by C–Mo and N–Mo bonds (SiMe₃(NMe₂) → SiC₅H₁₄N* + ½ H₂)", "molecules_in_the_cell": 3, "molecules_per_nm2": 2.0, "height_Å": 5.5, "bonds_to_the_face": {"C–Mo": {"for_each_molecule": 2.3, "mean_Å": 2.36}, "N–Mo": {"for_each_molecule": 1.0, "mean_Å": 2.44}}, "share_of_the_face_hidden_from_above": 0.82, "widest_opening_from_above_Å": 1.9, "widest_opening_with_one_missing_Å": 7.2, "energy_of_adding_the_first_eV": {"r²SCAN+rVV10": -1.64, "rev-vdW-DF2": -1.46, "optB88-vdW": -1.42, "spread": "0.22 eV (13%)"}, "loss_by_heat": {"equation": "C₅H₁₄NSi* → CH₂* + C₄H₁₂NSi*", "doubts": ["Only the scission of one of each molecule's Si–C bonds was searched. Its other bonds may part far sooner.", "Some of these results are doubtful; see the notes after them."], "reaction_energy_eV": {"r²SCAN+rVV10": -0.34, "rev-vdW-DF2": -0.27, "optB88-vdW": -0.13, "spread": "0.21 eV (62%)"}, "vibrations": "calculated and estimated", "log10_rate_of_crossing_its_top_per_molecule_per_second": {"r²SCAN+rVV10": [10.1, 10.6, 11.0], "rev-vdW-DF2": [10.3, 10.8, 11.1], "optB88-vdW": [9.4, 10.1, 10.5], "spread": [0.9, 0.7, 0.6]}, "notes_on_the_results": {"doubts": ["By r²SCAN+rVV10 at 400 °C its product mostly falls back, so its rate of crossing is an upper limit on its decomposing by this path.", "In C₅H₁₄NSi* → CH₂* + C₄H₁₂NSi* nothing was followed to the gas. Its products lie where the path ended, which may be far above their lowest places. So the molecule may decompose nearly as fast as it crosses that top."]}}, "loss_by_H₂": {"equation": "C₅H₁₄NSi* + H₂ → SiMe₃(NMe₂) + H*", "doubts": ["Some of these results are doubtful; see the notes after them."], "reaction_energy_with_the_by_product_in_the_gas_eV": {"r²SCAN+rVV10": 0.46, "rev-vdW-DF2": 0.46, "optB88-vdW": 0.58, "spread": "0.12 eV (26%)"}, "vibrations": "calculated", "notes_on_the_results": {"doubts": ["Its path passes through a minimum at -1.47 eV in r²SCAN+rVV10, and its rate includes the wait there, with another state's vibrations standing in for that minimum's.", "This is of H₂'s binding. The bound molecule has a bond far longer than in the gas (H–H, by 25%), so it's only loosely called whole.", "The layer is crowded, in that its weakest molecule gains 0.4 eV less than a lone one in r²SCAN+rVV10. Any one molecule's loss can relieve that, so a fast loss may only thin the layer."]}}}, "Si₃N₄": {"no_layer": "No layer was built, since by r²SCAN+rVV10 the whole molecule leaves within a second even at 100 °C, and no reaction that was found would leave a lasting product within an hour at 1 kPa and up to 400 °C."}}, "precursor_on_a_layer_with_one_molecule_missing": {"Mo(110)": {"note": "These take the layer as given, though r²SCAN+rVV10 doesn't show it to stay at 250 or 400 or 550 °C.", "cell": "1.54 nm², with 130 atoms in the slab and its layer, 2×2 k-points and a cutoff of 510 eV", "not_searched": ["No further reaction was searched, since in the learned potential the precursor reacts freely with the face itself."], "whole_molecule": {"held_by": "bonding of its Mo to the face's Mo and bonding of its Cl to the face's Mo", "shortest_distances_Å": {"its Cl to the face's Mo": 2.45, "its Mo to the face's Mo": 2.63}, "height_of_its_Mo_above_the_undisturbed_layer's_highest_heavy_atom_Å": -2.5, "bader_charge_of_the_bound_molecule_e": -1.97, "binding_energy_eV": {"r²SCAN+rVV10": -7.35, "rev-vdW-DF2": -6.75, "optB88-vdW": -6.74, "spread": "0.61 eV (8%)"}, "vibrations": "estimated", "desorption": {"log10_prefactor_per_second_at_400_C": 18.1, "log10_rate_constant_per_second": {"r²SCAN+rVV10": [-51.4, -35.9, -26.1], "rev-vdW-DF2": [-45.7, -31.4, -22.4], "optB88-vdW": [-45.6, -31.4, -22.4], "spread": [5.8, 4.5, 3.7]}}}, "fastest_reaction_by_r²SCAN+rVV10_at_400_C": {"equation": "MoCl₅ → MoCl₄* + Cl*", "doubts": ["Some of these results are doubtful; see the notes after them."], "sort": "scission of its Mo–Cl bond", "reaction_energy_eV": {"r²SCAN+rVV10": -7.4, "rev-vdW-DF2": -6.86, "optB88-vdW": -6.82, "spread": "0.58 eV (8%)"}, "vibrations": "from the clean face and estimated", "notes_on_the_results": {"doubts": ["No barrier was found on the path to its product, so its rate is an upper limit.", "That nothing hinders its way from the gas is the learned potential's finding alone."]}}, "other_reactions": [{"equation": "MoCl₅ → its products* (Mo–Cl parted)", "doubts": ["Some of these results are doubtful; see the notes after them."], "r²SCAN+rVV10": {"reaction_energy_eV": -7.59}, "notes_on_the_results": {"doubts": ["No barrier was found.", "That nothing hinders its way from the gas is the learned potential's finding alone."]}}]}}, "comparison": {"about": "These are calculated steps on ideal slabs, and no forecast of whether or where a film grows, even where the methods agree. A rule that we built on such steps called 22 of 50 published cases of selective deposition rightly (44%), where always saying “no selectivity” gets 25. What follows comes from the same states as the rates above. The precursor's uptake is how often an empty site gains it for at least a second. Where the bound molecule stays that long, every collision is assumed to count, less any that a calculated saddle before that state turns back. Otherwise it's the collisions times the chance of its likeliest reaction that leaves its central atom there. It has a range where a product can fall back or carry that atom off, or where the whole molecule, if it ignored its neighbours, would fill most sites but leaves within a second, as the further step that uses that state up takes a second or no time. Where r²SCAN+rVV10 has a by-product leave within that second, its calculated exit is the further step, and gives no range. By our own criterion the inhibitor stays where a lone molecule takes the layer's form within 100 s at 100 Pa, and then can't return to the gas within a second. A form that loses an H to a metal, or an acidic one to a bare metallic nitride's N or a metal's adsorbed O (whose hop to the metal is assumed), stays instead unless it's over 0.2 eV uphill in free energy, with that H adsorbed or gone as H₂ at 0.1 Pa, and always where we lack the H's energy. The layer is then taken to be complete, unless heat removes one of its molecules, or takes one over the top of a scission on a metal (other than a β hydrogen's), within a second, which may only thin it, and the precursor then has no rate. Nor has it where a form that wouldn't last crosses such a top, or loses one of two fragments other than H, sooner than it returns to the gas. Otherwise, where no form stays the surface is taken to be clean, though a few molecules may still break there, and where only another form does, whose layer wasn't calculated, the precursor has no rate. A layer is full by our own cut-off on what a further molecule gains, and a missing molecule's site is as it was before the inhibitor came. Further bonds, cross-links and reactions of a molecule's leftover ligands are left out, and only a few sorts of loss were searched. A form that has given off a by-product is assumed not to return, though on a hydroxylated oxide it might, by taking a neighbouring OH's proton.", "the_inhibitor's_fate": {"Mo(110)": {"note": "These leave out a possible way of decomposing, which wasn't searched.", "r²SCAN+rVV10": ["thins or decomposes", "thins or decomposes", "thins or decomposes"], "rev-vdW-DF2": ["thins or decomposes", "thins or decomposes", "thins or decomposes"], "optB88-vdW": ["thins or decomposes", "thins or decomposes", "thins or decomposes"]}, "Si₃N₄": {"r²SCAN+rVV10": ["reacts too slowly to stay", "reacts too slowly to stay", "reacts too slowly to stay"], "rev-vdW-DF2": ["reacts too slowly to stay", "reacts too slowly to stay", "reacts too slowly to stay"], "optB88-vdW": ["reacts too slowly to stay", "reacts too slowly to stay", "reacts too slowly to stay"], "HSE06-D3(BJ)": ["reacts too slowly to stay", "reacts too slowly to stay", "reacts too slowly to stay"], "ωB97M-V": ["reacts too slowly to stay", "reacts too slowly to stay", "reacts too slowly to stay"]}}, "log10_of_the_precursor's_uptake_on_Mo(110)_over_that_on_Si₃N₄": {"without the inhibitor": {"r²SCAN+rVV10": [0.0, 0.1, 0.5], "rev-vdW-DF2": [0.0, 0.5, "0.4 to 1.4"], "optB88-vdW": [0.0, 0.0]}}, "at_400_C": {"without the inhibitor": "By r²SCAN+rVV10, on Mo(110) the precursor binds by 6.8 eV and stays, and is assumed to be taken up at every collision, which is an upper limit, as any barrier on its way in is left out. On Si₃N₄ the precursor is taken up by reacting (N–H* + MoCl₅ → N–MoCl₄* + HCl), at about 10^4 s⁻¹. On Si₃N₄ that uptake is an empty site's, but most sites hold the whole molecule, and so react at about 10^2 s⁻¹. Its calculated uptake is within tenfold on the two by all 3 methods. It's over 1 s⁻¹ on both by all 3 methods."}}, "run_times": {"about": "Measured hours of all the calculations that this pair draws on, most of which other records share. A card is a GPU.", "programs": ["dft", "dft", "PET-MAD-S 1.6.0", "simple-dftd3 1.7"], "r²SCAN+rVV10": {"core_hours": 1415.42}, "rev-vdW-DF2": {"core_hours": 114.36}, "optB88-vdW": {"core_hours": 105.06}, "HSE06-D3(BJ)": {"core_hours": 0.08, "card_hours": 0.08}, "ωB97M-V": {"core_hours": 0.1, "card_hours": 0.05}, "searches, and other runs": {"core_hours": 336.62, "card_hours": 0.12}}}